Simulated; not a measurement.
{"formula": "CaPt4Au", "space_group": "F-43m", "property": "surface energy and work function", "of": {"face": "(1 1 1)", "terminations": ["3 Pt, with Au at 1.63 Å beneath it as cut", "Ca, with Pt at 0.55 Å beneath it as cut"]}, "method": {"name": "r²SCAN on a slab", "program": "dft", "known_error": "In our r²SCAN tests, work functions were 0.2 eV too low on average and up to 0.7 (37 faces of 16 crystals), and five elements' mean surface energies within 21% of measurement; compounds' are untested."}, "notes": ["The surface stress is rough: in our test on one face of a metal, it went from 0.8 to 1.9 N/m with the mesh and the thickness.", "The cut breaks 24.5 Ca–Pt (3.12 Å), 12.2 Pt–Au (3.12 Å), 12.2 Pt–Pt (2.67 Å) and 4.1 Ca–Au (3.26 Å) bonds per nm², for the two new faces together.", "The slab's two sides differ, so its energy and stress are their means, and any pair of numbers is in the order of the terminations.", "The slab is bare and stoichiometric. A learned potential (PET-OMat) chose its cut and starting positions, from which r²SCAN relaxed it, with its middle held. A reconstruction may have been missed, and no other thickness was tried.", "The values leave out spin–orbit coupling."], "caution": "Some of these results are doubtful; see the notes after them.", "structure": {"cell": {"a": 7.528}, "sites": [["Ca", "4a", 0, 0, 0], ["Pt", "16e", 0.6247, 0.6247, 0.6247], ["Au", "4c", 0.25, 0.25, 0.25]], "relaxed_in": "r²SCAN", "starting_structure": "a calculated one from the Alexandria database", "slab": {"atoms": 24, "thickness_A": 17.4, "surface_cell": {"a": 5.32, "b": 5.32, "gamma": 120.0}}}, "values": {"mean_surface_energy_J_per_m2": 1.17, "work_function_eV": [5.53, 3.27], "mean_tensile_surface_stress_averaged_over_directions_N_per_m": 1.1, "outer_atoms_move_out_from_slab_middle_A": [{"Pt": -0.07}, {"Ca": -0.15}]}, "ground_state": {"method": "r²SCAN", "program": "dft", "energy_above_hull_meV_per_atom": 41, "magnetic_order": "none"}, "notes_on_the_results": {"notes": ["Relaxing moves Au atoms by up to 1.6 Å, so the values are of a face that has rearranged, and may no longer end as it was cut.", "The remaining notes are on the crystal's structure and ground state.", "Spin–orbit coupling takes the ground state's density of states at the Fermi level from 0.94 to 0.74 per eV per atom. So large a change may come from a sharp peak, and is then unreliable."]}, "run_times": {"this_property": ["The learned potential PET-OMat, first guess at the structure, which DFT may not use (6 atoms): 7 s on 4 vCPUs (AMD EPYC).", "The learned potential PET-OMat, screening and relaxations of candidate slabs, 3 runs (at most 112 atoms): from 80 s (1 face) to 3.7 min (7 faces) on 16 vCPUs (AMD EPYC), summing to 6.7 min.", "r²SCAN relaxation in a fixed cell, 6 runs (cell with vacuum): from 38 s (24 atoms, 49 k-points, 5 steps) to 3.0 min (30 atoms, 35 k-points, 5 steps) on 16 vCPUs (Intel Xeon), summing to 7.2 min.", "r²SCAN single point, 7 runs: from 37 s (24 atoms, 121 k-points, cell with vacuum) to 2.1 min (30 atoms, 88 k-points, cell with vacuum) on 16 vCPUs (Intel Xeon), summing to 10 min.", "r²SCAN single point, 3 runs (6 atoms): from 1.8 min (1,815 k-points) to 5.5 min (2,200 k-points) on 4 vCPUs (Intel Xeon), summing to 10 min.", "Together these used 7.2 vCPU-hours.", "These runs were for 6 cuts of its faces together."]}}